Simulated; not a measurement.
{"formula": "SrPtBi2", "space_group": "Cmmm", "property": "electric field gradients and quadrupole couplings", "method": {"name": "r²SCAN+rVV10", "program": "dft", "known_error": "These runs use's own PAW data, which differ from the ground state's."}, "notes": ["Spin–orbit coupling is left out, which can move the gradients at and beside Pt and Bi. In our tests it moved some heavy elements' by next to nothing, and Bi's in Bi₂Se₃ by over half.", "We haven't compared a gradient at Pt with measurement, so the known error doesn't cover it."], "caution": "Some of these results are doubtful; see the notes after them.", "values": {"sites": {"Sr": {"Vzz_1e21_V_per_m2": -3.73, "asymmetry": 0.06, "isotope": "87Sr", "quadrupole_coupling_size_MHz": 27.5, "highest_NQR_line_MHz": 4.59}, "Pt": {"Vzz_1e21_V_per_m2": 33.4, "asymmetry": 0.35}, "Bi": {"Vzz_1e21_V_per_m2": 52.8, "asymmetry": 0.27, "Vzz_axis": "along a", "isotope": "209Bi", "quadrupole_coupling_size_MHz": 538, "highest_NQR_line_MHz": 89.2}}}, "structure": {"cell": {"a": 6.211, "b": 8.712, "c": 4.322}, "sites": [["Sr", "2a", 0, 0, 0], ["Pt", "2b", 0.5, 0, 0], ["Bi", "4j", 0, 0.3046, 0.5]], "relaxed_in": "r²SCAN+rVV10", "starting_structure": "a calculated one from the Alexandria database"}, "ground_state": {"method": "r²SCAN+rVV10", "program": "dft", "energy_above_hull_meV_per_atom": 41, "magnetic_order": "none"}, "notes_on_the_results": {"notes": ["The gradients are for atoms at rest. Vzz is the tensor's principal value of largest size. A coupling is the size of eQVzz/h, for the isotope's tabulated quadrupole moment Q (Stone, IAEA, INDC(NDS)-0833, 2021, and for Bi arXiv:2503.19488).", "By Löwdin's projections in the DFT code, Bi's p orbital along the axis of Vzz holds 0.99 electrons, and the two across it 1.19 each on average. These counts move charge from anions to cations, so they compare only between sites with like neighbours, and to about 0.03 electron. In our tests an imbalance of under 0.2 electron followed the gradient poorly.", "The gradient at Pt is what is left of large parts that cancel.", "At Sr and Pt, a coarser mesh of k-points may change the gradient by up to a quarter, or by 0.04 × 10²¹ V/m² where it is small.", "The remaining notes are on the crystal's structure and ground state.", "Another structure of this formula, one from OQMD in space group Pnma, lies 28 meV per atom below the crystal."]}, "run_times": {"this_property": ["r²SCAN+rVV10 single point with electric field gradients (4 atoms, 8,424 k-points): 98 s on 4 vCPUs (Intel Xeon).", "r²SCAN+rVV10 single point with electric field gradients on a coarser k-mesh as a check (4 atoms, 3,380 k-points): 2.1 min on 4 vCPUs (Intel Xeon).", "r²SCAN+rVV10 single point (4 atoms, 1,936 k-points): 15 s on 16 vCPUs (Intel Xeon).", "Together these used 19 vCPU-minutes."]}}